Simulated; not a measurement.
{"formula": "Ca3OTe2", "space_group": "C2/c", "property": "Bader charges", "method": {"name": "r²SCAN+rVV10, with Bader's analysis of the density", "program": "our DFT code", "known_error": "In our tests on over 100 crystals, our DFT code's and VASP's mean charges of an element differed by 0.01 e in the median, and by about 0.3 e at most, in perchlorates, where our DFT code's match a calculation with all the electrons."}, "notes": ["A Bader charge is not an oxidation state: in a salt it's usually smaller, and in an alloy it also counts how the atoms share the space.", "Our own script averages the atoms' charges, and gives any maximum of the density on a bond between two like atoms of a non-metal or metalloid to those atoms.", "The values leave out spin–orbit coupling.", "The remaining notes are on the crystal's structure and ground state.", "The gap in r²SCAN+rVV10 is typically 20 to 30% too narrow, by our tests.", "With spin–orbit coupling a gap in r²SCAN+rVV10 is usually too narrow, so it needn't be nearer the real one than the gap without."], "caution": "The crystal's structure or ground state is in some doubt; see the notes after the results.", "values": {"mean_charges_e": {"Ca": 1.49, "O": -1.5, "Te": -1.49}, "mean_basin_volumes_Å3": {"Ca": 14.3, "O": 17.9, "Te": 50.2}}, "structure": {"cell": {"a": 6.601, "b": 13.283, "c": 14.732, "beta": 93.38}, "sites": [["Ca", "4e", 0, 0.0005, 0.25], ["Ca", "4e", 0, 0.4124, 0.25], ["Ca", "8f", 0.2011, 0.3377, 0.8645], ["Ca", "8f", 0.2412, 0.0932, 0.5425], ["O", "8f", 0.229, 0.4998, 0.8338], ["Te", "8f", 0.2226, 0.2023, 0.3472], ["Te", "8f", 0.2419, 0.1057, 0.9262]], "relaxed_in": "r²SCAN+rVV10", "starting_structure": "a calculated one from the Alexandria database"}, "ground_state": {"method": "r²SCAN+rVV10", "program": "our DFT code", "energy_above_hull_meV_per_atom": 61, "magnetic_order": "none"}, "notes_on_the_results": {"notes": ["The remaining notes are on the crystal's structure and ground state.", "The ground state's band edges weren't searched for again with spin–orbit coupling, so its gap with that may be too wide."]}, "run_times": {"this_property": ["Our DFT code, r²SCAN+rVV10 single point with Bader charges (24 atoms, 75 k-points): 21 s on 16 vCPUs (AMD EPYC)."]}}